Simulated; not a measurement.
{"reaction": "SnCl2(OMe2) → SnCl2 + Me2O", "what": "Loss of OMe2 from dichloro(dimethyl ether)tin as a neutral molecule, in the gas", "ligands": {"OMe2": "dimethyl ether"}, "about": "Each species is calculated as one uncharged molecule in vacuum, in its lowest form found, whatever its form in a real solid, liquid or vapour. Molecules are chosen to fill series, and some have never been made.", "series": ["Loss of OMe2 from MCl2(OMe2) as a neutral molecule, in the gas", "Loss of L from SnCl2L as a neutral molecule, in the gas"], "method": {"program": "The DFT code, in Gaussian basis sets, with all electrons and scalar relativity (X2C).", "structures": "Shapes, conformers and spins were searched with the learned potential OrbMol-v2. The lowest few of each spin were then relaxed in PBE0-D3(BJ), which also gave the harmonic vibrations. That used x2c-TZVPPall on C and H, and the energies' basis on other atoms.", "energies": "Single points on those structures, each with a search for lower electronic states, in x2c-TZVPPall (quadruple zeta from K on) with added diffuse functions, and with no counterpoise correction. Open shells are unrestricted, and so is a singlet where that lowers it. Each species has the spin that is lowest in ωB97M-V, which is the main method. ωB97M(2) is a double hybrid.", "CCSD(T)": "On restricted Hartree–Fock orbitals, in x2c-TZVPPall, plus MP2's change on going to x2c-QZVPPall with added diffuse functions. Hf to Hg instead have cc-pwCVTZ-PP and cc-pwCVQZ-PP, with core potentials. The valence is correlated, with any shells just under it, and the rest is frozen. It isn't extrapolated to a complete basis.", "thermal_terms": "An ideal gas at 1 bar, of rigid rotors with PBE0-D3(BJ)'s unscaled harmonic vibrations. The entropy of modes under about 100 cm⁻¹ is damped by Grimme's formula. Only one conformer counts, so entropies and free energies of floppy molecules are rough. All the methods share these terms, and the spin–orbit shift.", "charges_and_bond_orders": "Intrinsic charges and spin populations come from the DFT code's own form of intrinsic atomic orbitals, and bond orders are Wiberg–Mayer indices in similar orbitals.", "spin_orbit_coupling": "Its shift is that of self-consistent two-component PBE0, in a triple-zeta basis with spin–orbit core potentials on heavy atoms. A light degenerate radical has its first-order lowering instead, and a free F, Cl or Br atom has its hydride's shift plus that lowering (an atom's from the DFT code's built-in PBE atom)."}, "check_against_measurements": "This reaction counts as unchecked, as the check had too few cases like it. On 25 measured binding enthalpies of neutral ligands (mostly CO on transition metals, and amines and ethers on group 13), ωB97M-V is off by a mean of 13 kJ/mol (12%), and misses the marks that were set beforehand.", "check_of_the_search": "Of 139 random reactions that were searched again, with 2.5 times the effort and other random starts, 0 of 263 species and 2 of 32 saddles came out over 4 kJ/mol lower. The largest fall in a barrier was 41 kJ/mol (13%). The reaction enthalpies moved by a mean of 0.1 kJ/mol (0.04%). That leaves out 1 whose repeat hadn't ended.", "products_less_reactants": {"enthalpy_at_298_K_kJ_per_mol": {"ωB97M-V": 72.2, "PBE0-D3(BJ)": 66.7, "r²SCAN-D4": 70.3, "ωB97M(2)": 72.6, "CCSD(T)": 71.9}, "agreement": "The 5 values agree on its sign. They span 6 kJ/mol, or 8% of ωB97M-V's.", "its_parts_kJ_per_mol": {"ωB97M-V electronic energy": 79.4, "spin–orbit shift": -0.3, "PBE0-D3(BJ) zero-point energy": -5.8, "heating to 298 K": -1.1}, "PBE0-D3(BJ)_entropy_at_298_K_J_per_mol_K": 146, "ωB97M-V_Gibbs_energy_at_1_bar_kJ_per_mol": {"298 K": 29, "500 K": -2, "700 K": -32}, "D3(BJ)_dispersion's_part_of_PBE0's_value_kJ_per_mol": 14.5}, "the_broken_bond_in_PBE0-D3(BJ)": {"ligand": "OMe2", "distances_Å": {"Sn–O": 2.381}, "bond_order": 0.29, "relaxed_force_constant_N_per_m": 49, "ligand's_intrinsic_charge_e": 0.15, "ligand's_Bader_charge_e": 0.05, "electronic_energy_to_part_the_unrelaxed_fragments_kJ_per_mol": 79, "their_relaxation_afterwards_kJ_per_mol": {"the rest": -2, "the ligand": -3}}, "ceilings_on_the_rate": {"method": "A rough ceiling, as no path was searched: the equilibrium constant, times the rate at which the two products would rejoin if every collision of hard spheres 5 Å across did so, and at most kT/h. A barrier to rejoining, a change of spin or the need to line up makes the real rate lower, perhaps by powers of ten. It's the forward rate alone, in the high-pressure limit, so a small molecule at a reactor's pressure can be far slower, and a surface far faster. The rates aren't checked against measurements, and an error of 10 kJ/mol changes one 8-fold at 300 °C. The methods share their entropies, whose error can be tenfold too, and isn't in the spread.", "200 °C": {"log10_of_the_rate_per_s": {"ωB97M-V": 9.6, "PBE0-D3(BJ)": 10.2, "r²SCAN-D4": 9.8, "ωB97M(2)": 9.5, "CCSD(T)": 9.6}, "spread_across_methods_in_powers_of_ten": 0.6, "in_ωB97M-V": {"set_by": "the products' parting", "ΔH_kJ_per_mol": 69, "log10_of_the_prefactor_of_exp(−ΔH/RT)_per_s": 17.2}}, "300 °C": {"log10_of_the_rate_per_s": {"ωB97M-V": 11.0, "PBE0-D3(BJ)": 11.5, "r²SCAN-D4": 11.1, "ωB97M(2)": 10.9, "CCSD(T)": 11.0}, "spread_across_methods_in_powers_of_ten": 0.5, "in_ωB97M-V": {"set_by": "the products' parting", "ΔH_kJ_per_mol": 68, "log10_of_the_prefactor_of_exp(−ΔH/RT)_per_s": 17.1}}, "400 °C": {"log10_of_the_rate_per_s": {"ωB97M-V": 11.9, "PBE0-D3(BJ)": 12.3, "r²SCAN-D4": 12.1, "ωB97M(2)": 11.9, "CCSD(T)": 11.9}, "spread_across_methods_in_powers_of_ten": 0.5, "in_ωB97M-V": {"set_by": "the products' parting", "ΔH_kJ_per_mol": 66, "log10_of_the_prefactor_of_exp(−ΔH/RT)_per_s": 17.0}}}, "species": [{"species": "SnCl2(OMe2)", "name": "dichloro(dimethyl ether)tin", "formula": "C2H6Cl2OSn", "spin": "singlet", "starts_relaxed": {"by the learned potential": 40, "by DFT, until clearly higher": 1}, "in_PBE0-D3(BJ)": {"bonds_to_the_centre": [{"ligand": "Cl", "count": 1, "distances_Å": {"Sn–Cl": 2.397}, "bond_order": 0.84, "relaxed_force_constant_N_per_m": 165, "ligand's_intrinsic_charge_e": -0.44}, {"ligand": "Cl", "count": 1, "distances_Å": {"Sn–Cl": 2.411}, "bond_order": 0.82, "relaxed_force_constant_N_per_m": 156, "ligand's_intrinsic_charge_e": -0.46}, {"ligand": "OMe2", "count": 1, "distances_Å": {"Sn–O": 2.381}, "bond_order": 0.29, "relaxed_force_constant_N_per_m": 49, "ligand's_intrinsic_charge_e": 0.15}], "angles_degrees": {"Cl–Sn–Cl": [98], "Cl–Sn–O": [86, 90]}, "centre's_charge_e": {"intrinsic": 0.75, "Bader": 1.25}, "dipole_moment_D": 4.97, "highest_filled_level_eV": -7.31, "orbital_gap_eV": 5.81, "zero_point_energy_kJ_per_mol": 220.4, "entropy_at_298_K_J_per_mol_K": 424, "strongest_harmonic_infrared_bands_[cm⁻¹,km/mol]": [[312, 84], [333, 45], [925, 83], [1107, 60], [3044, 62]], "atoms_Å": "Sn 0.000 0.000 0.000; Cl 2.320 -0.455 -0.397; Cl -0.656 -2.211 0.702; C 1.450 -0.407 2.954; O 0.477 0.404 2.297; C -0.712 0.532 3.065; H 2.324 -0.444 2.310; H 1.056 -1.415 3.102; H 1.703 0.049 3.913; H -1.397 1.171 2.508; H -0.479 1.001 4.024; H -1.170 -0.447 3.226"}}, {"species": "SnCl2", "name": "tin dichloride", "formula": "Cl2Sn", "spin": "singlet", "spins_tried": ["singlet", "triplet"], "starts_relaxed": {"by the learned potential": 14, "by DFT, until clearly higher": 6}, "in_PBE0-D3(BJ)": {"bonds_to_the_centre": [{"ligand": "Cl", "count": 2, "distances_Å": {"Sn–Cl": 2.364}, "bond_order": 0.95, "relaxed_force_constant_N_per_m": 193, "ligand's_intrinsic_charge_e": -0.39}], "angles_degrees": {"Cl–Sn–Cl": [98]}, "centre's_charge_e": {"intrinsic": 0.79, "Bader": 1.21}, "dipole_moment_D": 3.18, "highest_filled_level_eV": -8.05, "orbital_gap_eV": 4.89, "zero_point_energy_kJ_per_mol": 4.9, "entropy_at_298_K_J_per_mol_K": 305, "strongest_harmonic_infrared_bands_[cm⁻¹,km/mol]": [[120, 3], [339, 99], [357, 48]], "atoms_Å": "Sn 0.000 0.000 0.000; Cl -2.146 -0.925 0.359; Cl 0.854 -1.678 -1.430"}}, {"species": "Me2O", "name": "dimethyl ether", "formula": "C2H6O", "smiles": "COC", "spin": "singlet"}], "run_times": ["search over shapes, conformers and spins, with the learned potential OrbMol-v2, 3 runs (3 to 12 atoms): 10 to 57 s each on 4 vCPUs (AMD EPYC, Intel Xeon).", "PBE0-D3(BJ) relaxations and vibrations, in the DFT code (12 atoms): 95 s on 8 vCPUs (AMD EPYC).", "single points in four functionals, with PBE0's charges and bond orders, in the DFT code (12 atoms): 69 s on 8 vCPUs (AMD EPYC).", "PBE0-D3(BJ) relaxations and vibrations, in the DFT code, 2 runs (3 to 9 atoms): 11 to 92 s each on 4 vCPUs (AMD EPYC).", "single points in four functionals, with PBE0's charges and bond orders, in the DFT code, 2 runs (3 to 9 atoms): 16 to 22 s each on 4 vCPUs (AMD EPYC).", "PBE0 single points without and with spin–orbit coupling, in the DFT code, 3 runs (3 to 12 atoms): 3 to 13 s each on 4 vCPUs (AMD EPYC).", "CCSD(T) in a triple-zeta basis, and MP2 in a quadruple-zeta one, in the DFT code (12 atoms): 75 s on 16 vCPUs (AMD EPYC).", "CCSD(T) in a triple-zeta basis, and MP2 in a quadruple-zeta one, in the DFT code, 2 runs (3 to 9 atoms): 8 to 9 s each on 8 vCPUs (AMD EPYC).", "PBE0-D3(BJ) single points of the two unrelaxed fragments, in the DFT code (3 atoms): 9 s on 4 vCPUs (AMD EPYC)."]}